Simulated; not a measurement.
{"material": "amorphous Dy₀.₇Ta₀.₃O₁.₃₁N₀.₃₃ on 4H-SiC", "family": "amorphous insulators on GaN and silicon carbide", "design": {"channel": "4H-SiC", "host": "Dy", "guest": "Ta", "share": 0.3, "nitrogen": 0.2}, "what": "one periodic stack of amorphous Dy₀.₇Ta₀.₃O₁.₃₁N₀.₃₃ and 4H-SiC(0001), with two interfaces", "formula": "Dy25Ta11C120H24N14O56Si120", "method": "Quenched from the melt with the learned potential PET-MAD, and partly relaxed in r²SCAN (our DFT code) with the channel's inner planes held. The barriers use this stack's line-up, HSE06 edges for the channel, and dielectric-dependent PBE0 edges for the vibrating glass. The channel is two mirrored halves, whose backs are capped with hydrogen and face each other across a gap.", "check_against_measurements": {"summary": "Barriers for holes were compared with 18 photoemission values from three groups, mostly of simple oxides on GaN. A change of insulator within one group's values was 0.63 eV off, against 1.03 eV for predicting no change, but among the metal oxides alone it was hardly better than predicting no change. Barriers for electrons failed the same check (1.6 eV off, no better than no change), and oxynitrides, the interface's own dipole and the other properties are unchecked.", "properties": {"barrier for holes": {"bar": "missed, with an error in a change of 0.63 eV, where 0.5 was allowed and predicting no change gives 1.03", "least_change_taken_as_resolved": "0.65 eV"}}, "failed": {"barrier for electrons": "an error in a change of 1.63 eV, against a bar of 0.50 and 1.60 for predicting no change"}}, "known_limit": "Against 12 measured cases on GaN and SiC, ten of this method's conduction edges were within about 0.8 eV, as often high as low. MgO's was about 3 eV too low, and that of an oxide of Al and Ti 1.5 eV too high. So a change in the barrier for electrons between insulators was no better than predicting none. Where our DFT code holds a lanthanide's 4f shell in the core, it uses pslibrary's PAW files with an added f projector. That projector was set by agreement with VASP, so a repeat in VASP isn't wholly independent.", "caveats": ["The learned potential treated Dy as Y. DFT has Dy with its 4f shell in the core, so the edges leave out any 4f levels.", "By our own rule, a cell is partly crystallised if its cations' strongest Bragg peak is over half a perfect crystal's. Glassy ones have 0.15 to 0.4 of it, and some lie between.", "The hybrid's gaps of these glasses can miss those of real films by about 2 eV either way. Silica's is 9.9 eV against a measured 8.9 (Afanas'ev and Stesmans, 2000), and MgO's barriers on GaN are 2.3 eV for holes and 0.1 for electrons, against a measured 1.2 and 2.8 (Supardan and colleagues, 2019)."], "quench_ps": 13.8, "partly_crystallised": false, "strongest_bragg_peak_of_the_cations": 0.376, "barriers_ev": {"electrons": 0.584, "holes": 0.916}, "r2scan_gap_at_one_k_point_ev": 1.047, "largest_force_left_ev_angstrom": 0.033, "structure_from_learned_potential": {"lattice_angstrom": [[9.228, 5.328, 0.0], [-9.228, 5.328, 0.0], [0.0, 0.0, 45.119]], "sites_fractional": [["Si", 0.9954, 0.4985, 0.6052], ["Si", 0.1631, 0.8367, 0.6071], ["Si", 0.9948, 0.0027, 0.6087], ["Si", 0.1619, 0.3311, 0.6055], ["Si", 0.3272, 0.6618, 0.6091], ["Si", 0.3291, 0.1633, 0.6078], ["Si", 0.489, 0.4939, 0.6068], ["Si", 0.6631, 0.8297, 0.6106], ["Si", 0.4952, 0.999, 0.6101], ["Si", 0.6619, 0.3353, 0.6061], ["Si", 0.8356, 0.666, 0.6095], ["Si", 0.8266, 0.168, 0.6072], ["C", 0.1645, 0.6686, 0.5939], ["C", 0.3315, 0.9991, 0.5934], ["C", 0.1634, 0.1649, 0.5935], ["C", 0.327, 0.4992, 0.5924], ["C", 0.496, 0.831, 0.5956], ["C", 0.4935, 0.3304, 0.5927], ["C", 0.6635, 0.6633, 0.5951], ["C", 0.8274, 0.9993, 0.5945], ["C", 0.6602, 0.1654, 0.5937], ["C", 0.8306, 0.4997, 0.5925], ["C", 0.997, 0.8363, 0.5939], ["C", 0.9957, 0.3313, 0.5926], ["Si", 0.1665, 0.667, 0.5517], ["Si", 0.3334, 0.9999, 0.5518], ["Si", 0.1662, 0.1659, 0.5517], ["Si", 0.3327, 0.5005, 0.5512], ["Si", 0.4994, 0.8329, 0.5529], ["Si", 0.4986, 0.3326, 0.5514], ["Si", 0.6664, 0.6665, 0.5527], ["Si", 0.8318, 0.9992, 0.5523], ["Si", 0.6649, 0.1657, 0.5519], ["Si", 0.8331, 0.5002, 0.5513], ["Si", 0.9993, 0.8341, 0.5521], ["Si", 0.9991, 0.333, 0.5511], ["C", 0.1667, 0.5, 0.5377], ["C", 0.3333, 0.8333, 0.5377], ["C", 0.1667, 1.0, 0.5377], ["C", 0.3333, 0.3333, 0.5377], ["C", 0.5, 0.6667, 0.5377], ["C", 0.5, 0.1667, 0.5377], ["C", 0.6667, 0.5, 0.5377], ["C", 0.8333, 0.8333, 0.5377], ["C", 0.6667, 1.0, 0.5377], ["C", 0.8333, 0.3333, 0.5377], ["C", 0.0, 0.6667, 0.5377], ["C", 0.0, 0.1667, 0.5377], ["Si", 0.1667, 0.5, 0.4958], ["Si", 0.3333, 0.8333, 0.4958], ["Si", 0.1667, 1.0, 0.4958], ["Si", 0.3333, 0.3333, 0.4958], ["Si", 0.5, 0.6667, 0.4958], ["Si", 0.5, 0.1667, 0.4958], ["Si", 0.6667, 0.5, 0.4958], ["Si", 0.8333, 0.8333, 0.4958], ["Si", 0.6667, 1.0, 0.4958], ["Si", 0.8333, 0.3333, 0.4958], ["Si", 0.0, 0.6667, 0.4958], ["Si", 0.0, 0.1667, 0.4958], ["C", 0.1667, 0.6667, 0.4818], ["C", 0.3333, 0.0, 0.4818], ["C", 0.1667, 0.1667, 0.4818], ["C", 0.3333, 0.5, 0.4818], ["C", 0.5, 0.8333, 0.4818], ["C", 0.5, 0.3333, 0.4818], ["C", 0.6667, 0.6667, 0.4818], ["C", 0.8333, 0.0, 0.4818], ["C", 0.6667, 0.1667, 0.4818], ["C", 0.8333, 0.5, 0.4818], ["C", 0.0, 0.8333, 0.4818], ["C", 0.0, 0.3333, 0.4818], ["Si", 0.1667, 0.6667, 0.4399], ["Si", 0.3333, 0.0, 0.4399], ["Si", 0.1667, 0.1667, 0.4399], ["Si", 0.3333, 0.5, 0.4399], ["Si", 0.5, 0.8333, 0.4399], ["Si", 0.5, 0.3333, 0.4399], ["Si", 0.6667, 0.6667, 0.4399], ["Si", 0.8333, 0.0, 0.4399], ["Si", 0.6667, 0.1667, 0.4399], ["Si", 0.8333, 0.5, 0.4399], ["Si", 0.0, 0.8333, 0.4399], ["Si", 0.0, 0.3333, 0.4399], ["C", 1.0, 0.5, 0.4261], ["C", 0.1667, 0.8333, 0.4261], ["C", 0.0, 0.0, 0.4261], ["C", 0.1667, 0.3333, 0.4261], ["C", 0.3333, 0.6667, 0.4261], ["C", 0.3333, 0.1667, 0.4261], ["C", 0.5, 0.5, 0.4261], ["C", 0.6667, 0.8333, 0.4261], ["C", 0.5, 1.0, 0.4261], ["C", 0.6667, 0.3333, 0.4261], ["C", 0.8333, 0.6667, 0.4261], ["C", 0.8333, 0.1667, 0.4261], ["Si", 1.0, 0.5, 0.3842], ["Si", 0.1667, 0.8333, 0.3842], ["Si", 0.0, 0.0, 0.3842], ["Si", 0.1667, 0.3333, 0.3842], ["Si", 0.3333, 0.6667, 0.3842], ["Si", 0.3333, 0.1667, 0.3842], ["Si", 0.5, 0.5, 0.3842], ["Si", 0.6667, 0.8333, 0.3842], ["Si", 0.5, 1.0, 0.3842], ["Si", 0.6667, 0.3333, 0.3842], ["Si", 0.8333, 0.6667, 0.3842], ["Si", 0.8333, 0.1667, 0.3842], ["C", 0.1667, 0.6667, 0.3702], ["C", 0.3333, 0.0, 0.3702], ["C", 0.1667, 0.1667, 0.3702], ["C", 0.3333, 0.5, 0.3702], ["C", 0.5, 0.8333, 0.3702], ["C", 0.5, 0.3333, 0.3702], ["C", 0.6667, 0.6667, 0.3702], ["C", 0.8333, 0.0, 0.3702], ["C", 0.6667, 0.1667, 0.3702], ["C", 0.8333, 0.5, 0.3702], ["C", 0.0, 0.8333, 0.3702], ["C", 0.0, 0.3333, 0.3702], ["H", 0.1667, 0.6667, 0.3465], ["H", 0.3333, 0.0, 0.3465], ["H", 0.1667, 0.1667, 0.3465], ["H", 0.3333, 0.5, 0.3465], ["H", 0.5, 0.8333, 0.3465], ["H", 0.5, 0.3333, 0.3465], ["H", 0.6667, 0.6667, 0.3465], ["H", 0.8333, 0.0, 0.3465], ["H", 0.6667, 0.1667, 0.3465], ["H", 0.8333, 0.5, 0.3465], ["H", 0.0, 0.8333, 0.3465], ["H", 0.0, 0.3333, 0.3465], ["Si", 0.0032, 0.5015, 0.0022], ["Si", 0.1716, 0.8377, 0.0002], ["Si", 0.0051, 0.0017, 0.9995], ["Si", 0.1714, 0.3347, 0.001], ["Si", 0.3373, 0.6699, 0.9984], ["Si", 0.3382, 0.1709, 0.9999], ["Si", 0.5078, 0.5067, 0.0002], ["Si", 0.6718, 0.8343, 0.9981], ["Si", 0.5042, 0.9987, 0.9991], ["Si", 0.6706, 0.3353, 0.0004], ["Si", 0.8363, 0.6674, 0.9983], ["Si", 0.8403, 0.1684, 0.9994], ["C", 0.1711, 0.6702, 0.0135], ["C", 0.3392, 0.0038, 0.0134], ["C", 0.1707, 0.1677, 0.0143], ["C", 0.3369, 0.5037, 0.0133], ["C", 0.5036, 0.8335, 0.0131], ["C", 0.504, 0.3359, 0.0137], ["C", 0.673, 0.6704, 0.014], ["C", 0.8379, 0.0018, 0.0132], ["C", 0.671, 0.1669, 0.0124], ["C", 0.8359, 0.5015, 0.0139], ["C", 0.0034, 0.8345, 0.0132], ["C", 0.0037, 0.3345, 0.0144], ["Si", 0.1679, 0.6677, 0.0558], ["Si", 0.3344, 0.0007, 0.0556], ["Si", 0.1672, 0.1665, 0.0559], ["Si", 0.3342, 0.5013, 0.0555], ["Si", 0.5006, 0.8329, 0.0552], ["Si", 0.5006, 0.3337, 0.0557], ["Si", 0.668, 0.6677, 0.0555], ["Si", 0.834, 0.0, 0.0553], ["Si", 0.6673, 0.1663, 0.0553], ["Si", 0.8332, 0.5005, 0.0559], ["Si", 0.0001, 0.8335, 0.0554], ["Si", 0.0003, 0.3329, 0.0561], ["C", 0.1667, 0.5, 0.0696], ["C", 0.3333, 0.8333, 0.0696], ["C", 0.1667, 1.0, 0.0696], ["C", 0.3333, 0.3333, 0.0696], ["C", 0.5, 0.6667, 0.0696], ["C", 0.5, 0.1667, 0.0696], ["C", 0.6667, 0.5, 0.0696], ["C", 0.8333, 0.8333, 0.0696], ["C", 0.6667, 1.0, 0.0696], ["C", 0.8333, 0.3333, 0.0696], ["C", 0.0, 0.6667, 0.0696], ["C", 0.0, 0.1667, 0.0696], ["Si", 0.1667, 0.5, 0.1116], ["Si", 0.3333, 0.8333, 0.1116], ["Si", 0.1667, 1.0, 0.1116], ["Si", 0.3333, 0.3333, 0.1116], ["Si", 0.5, 0.6667, 0.1116], ["Si", 0.5, 0.1667, 0.1116], ["Si", 0.6667, 0.5, 0.1116], ["Si", 0.8333, 0.8333, 0.1116], ["Si", 0.6667, 1.0, 0.1116], ["Si", 0.8333, 0.3333, 0.1116], ["Si", 0.0, 0.6667, 0.1116], ["Si", 0.0, 0.1667, 0.1116], ["C", 0.1667, 0.6667, 0.1256], ["C", 0.3333, 0.0, 0.1256], ["C", 0.1667, 0.1667, 0.1256], ["C", 0.3333, 0.5, 0.1256], ["C", 0.5, 0.8333, 0.1256], ["C", 0.5, 0.3333, 0.1256], ["C", 0.6667, 0.6667, 0.1256], ["C", 0.8333, 0.0, 0.1256], ["C", 0.6667, 0.1667, 0.1256], ["C", 0.8333, 0.5, 0.1256], ["C", 0.0, 0.8333, 0.1256], ["C", 0.0, 0.3333, 0.1256], ["Si", 0.1667, 0.6667, 0.1674], ["Si", 0.3333, 0.0, 0.1674], ["Si", 0.1667, 0.1667, 0.1674], ["Si", 0.3333, 0.5, 0.1674], ["Si", 0.5, 0.8333, 0.1674], ["Si", 0.5, 0.3333, 0.1674], ["Si", 0.6667, 0.6667, 0.1674], ["Si", 0.8333, 0.0, 0.1674], ["Si", 0.6667, 0.1667, 0.1674], ["Si", 0.8333, 0.5, 0.1674], ["Si", 0.0, 0.8333, 0.1674], ["Si", 0.0, 0.3333, 0.1674], ["C", 1.0, 0.5, 0.1812], ["C", 0.1667, 0.8333, 0.1812], ["C", 0.0, 0.0, 0.1812], ["C", 0.1667, 0.3333, 0.1812], ["C", 0.3333, 0.6667, 0.1812], ["C", 0.3333, 0.1667, 0.1812], ["C", 0.5, 0.5, 0.1812], ["C", 0.6667, 0.8333, 0.1812], ["C", 0.5, 1.0, 0.1812], ["C", 0.6667, 0.3333, 0.1812], ["C", 0.8333, 0.6667, 0.1812], ["C", 0.8333, 0.1667, 0.1812], ["Si", 1.0, 0.5, 0.2232], ["Si", 0.1667, 0.8333, 0.2232], ["Si", 0.0, 0.0, 0.2232], ["Si", 0.1667, 0.3333, 0.2232], ["Si", 0.3333, 0.6667, 0.2232], ["Si", 0.3333, 0.1667, 0.2232], ["Si", 0.5, 0.5, 0.2232], ["Si", 0.6667, 0.8333, 0.2232], ["Si", 0.5, 1.0, 0.2232], ["Si", 0.6667, 0.3333, 0.2232], ["Si", 0.8333, 0.6667, 0.2232], ["Si", 0.8333, 0.1667, 0.2232], ["C", 0.1667, 0.6667, 0.2372], ["C", 0.3333, 0.0, 0.2372], ["C", 0.1667, 0.1667, 0.2372], ["C", 0.3333, 0.5, 0.2372], ["C", 0.5, 0.8333, 0.2372], ["C", 0.5, 0.3333, 0.2372], ["C", 0.6667, 0.6667, 0.2372], ["C", 0.8333, 0.0, 0.2372], ["C", 0.6667, 0.1667, 0.2372], ["C", 0.8333, 0.5, 0.2372], ["C", 0.0, 0.8333, 0.2372], ["C", 0.0, 0.3333, 0.2372], ["H", 0.1667, 0.6667, 0.2609], ["H", 0.3333, 0.0, 0.2609], ["H", 0.1667, 0.1667, 0.2609], ["H", 0.3333, 0.5, 0.2609], ["H", 0.5, 0.8333, 0.2609], ["H", 0.5, 0.3333, 0.2609], ["H", 0.6667, 0.6667, 0.2609], ["H", 0.8333, 0.0, 0.2609], ["H", 0.6667, 0.1667, 0.2609], ["H", 0.8333, 0.5, 0.2609], ["H", 0.0, 0.8333, 0.2609], ["H", 0.0, 0.3333, 0.2609], ["N", 0.538, 0.3767, 0.9066], ["Dy", 0.9807, 0.1943, 0.6758], ["N", 0.4948, 0.8372, 0.9005], ["N", 0.8949, 0.0388, 0.9056], ["O", 0.1515, 0.3256, 0.6419], ["N", 0.8954, 0.4911, 0.9064], ["O", 0.2497, 0.8627, 0.7894], ["Dy", 0.6714, 0.2142, 0.6758], ["N", 0.4884, 0.0034, 0.6485], ["N", 0.0185, 0.0081, 0.9605], ["N", 0.4501, 0.4704, 0.6439], ["O", 0.2018, 0.7079, 0.8522], ["O", 0.7449, 0.822, 0.7634], ["O", 0.2034, 0.3025, 0.8322], ["Dy", 0.9352, 0.8452, 0.6787], ["O", 0.6223, 0.5926, 0.8178], ["Ta", 0.6963, 0.3666, 0.9228], ["Ta", 0.0585, 0.5092, 0.9266], ["Dy", 0.0751, 0.6298, 0.8014], ["O", 0.2306, 0.292, 0.702], ["O", 0.1706, 0.3276, 0.9647], ["N", 0.5091, 0.218, 0.7936], ["Dy", 0.4553, 0.1577, 0.8757], ["O", 0.9894, 0.0163, 0.6449], ["O", 0.6115, 0.5042, 0.7514], ["Dy", 0.6622, 0.1469, 0.8168], ["O", 0.0466, 0.8725, 0.9086], ["O", 0.1574, 0.9774, 0.6972], ["O", 0.8039, 0.1692, 0.7035], ["O", 0.8396, 0.6662, 0.9625], ["O", 0.6762, 0.3371, 0.9637], ["O", 0.1859, 0.8562, 0.9635], ["O", 0.7692, 0.3852, 0.755], ["O", 0.3417, 0.9915, 0.9154], ["Ta", 0.3967, 0.7687, 0.8585], ["Dy", 0.2679, 0.0683, 0.8036], ["O", 0.8427, 0.1226, 0.8439], ["O", 0.2529, 0.0693, 0.854], ["Ta", 0.5969, 0.6938, 0.737], ["N", 0.9332, 0.6869, 0.7675], ["Dy", 0.3772, 0.5196, 0.8131], ["O", 0.9445, 0.0157, 0.711], ["O", 0.6427, 0.0293, 0.778], ["O", 0.1932, 0.6924, 0.9125], ["Dy", 0.0126, 0.2642, 0.8059], ["Dy", 0.6492, 0.5226, 0.6697], ["O", 0.8699, 0.3654, 0.8096], ["Ta", 0.0003, 0.1613, 0.9368], ["Dy", 0.9954, 0.698, 0.8763], ["O", 0.1714, 0.4887, 0.7929], ["Dy", 0.3589, 0.3731, 0.9349], ["O", 0.9768, 0.6674, 0.7071], ["O", 0.6804, 0.8376, 0.9625], ["N", 0.8531, 0.6635, 0.6464], ["O", 0.8632, 0.1745, 0.9626], ["Dy", 0.1489, 0.8345, 0.7387], ["N", 0.0481, 0.2251, 0.7561], ["O", 0.6599, 0.3506, 0.6416], ["Dy", 0.8513, 0.7917, 0.8026], ["O", 0.5135, 0.9917, 0.8531], ["Ta", 0.81, 0.5565, 0.7359], ["O", 0.3326, 0.6802, 0.9614], ["O", 0.1661, 0.8416, 0.6436], ["Ta", 0.3071, 0.4736, 0.6688], ["Ta", 0.1322, 0.1421, 0.7305], ["O", 0.4174, 0.5985, 0.8624], ["N", 0.5711, 0.8504, 0.7251], ["O", 0.0161, 0.0036, 0.8167], ["O", 0.6187, 0.3464, 0.8494], ["O", 0.3222, 0.1431, 0.6439], ["Dy", 0.8153, 0.8059, 0.9309], ["O", 0.6562, 0.1928, 0.9055], ["O", 0.5111, 0.5105, 0.9646], ["O", 0.4989, 0.9819, 0.9626], ["O", 0.8277, 0.1875, 0.6431], ["O", 0.1884, 0.1654, 0.9136], ["Dy", 0.2014, 0.4779, 0.741], ["O", 0.3322, 0.1736, 0.9629], ["Dy", 0.7856, 0.0449, 0.7421], ["Ta", 0.1815, 0.9995, 0.9361], ["O", 0.921, 0.6603, 0.8306], ["O", 0.6608, 0.8258, 0.6467], ["O", 0.7864, 0.6971, 0.8866], ["O", 0.0068, 0.4989, 0.9658], ["O", 0.7378, 0.6855, 0.7083], ["Dy", 0.5134, 0.2558, 0.7453], ["O", 0.4271, 0.6041, 0.7637], ["O", 0.1173, 0.4529, 0.6913], ["O", 0.2151, 0.6791, 0.748], ["O", 0.6947, 0.4037, 0.7021], ["N", 0.309, 0.6369, 0.6474], ["Dy", 0.094, 0.6302, 0.6704], ["O", 0.2869, 0.8218, 0.6924], ["N", 0.2504, 0.0912, 0.753], ["O", 0.4389, 0.5818, 0.7008], ["Dy", 0.4943, 0.8198, 0.6775], ["Ta", 0.385, 0.8433, 0.9325], ["Dy", 0.4309, 0.8266, 0.7721], ["O", 0.4621, 0.1231, 0.7018], ["Dy", 0.0764, 0.1101, 0.8616], ["O", 0.4442, 0.7594, 0.8179], ["Ta", 0.3238, 0.0049, 0.6728], ["Dy", 0.6018, 0.536, 0.8661], ["O", 0.0882, 0.3581, 0.9136], ["Dy", 0.7145, 0.0456, 0.8845], ["Dy", 0.7034, 0.4412, 0.8036]]}, "structure_after_r2scan": {"lattice_angstrom": [[9.228, 5.328, 0.0], [-9.228, 5.328, 0.0], [0.0, 0.0, 45.119]], "sites_fractional": [["Si", 0.9945, 0.4974, 0.5986], ["Si", 0.1626, 0.8379, 0.6076], ["Si", 0.9948, 0.0027, 0.609], ["Si", 0.1645, 0.3308, 0.6058], ["Si", 0.3296, 0.6609, 0.6096], ["Si", 0.3293, 0.1627, 0.6079], ["Si", 0.4901, 0.4936, 0.6073], ["Si", 0.6638, 0.8294, 0.6106], ["Si", 0.4953, 0.998, 0.6104], ["Si", 0.6605, 0.3326, 0.6062], ["Si", 0.8373, 0.6667, 0.6098], ["Si", 0.8261, 0.1672, 0.6075], ["C", 0.1637, 0.6673, 0.5949], ["C", 0.3313, 0.998, 0.5936], ["C", 0.1637, 0.1646, 0.5937], ["C", 0.3279, 0.4988, 0.5925], ["C", 0.4963, 0.8305, 0.5958], ["C", 0.4938, 0.3298, 0.593], ["C", 0.6647, 0.6632, 0.5954], ["C", 0.8278, 0.9996, 0.5947], ["C", 0.6605, 0.1648, 0.5938], ["C", 0.8292, 0.4984, 0.5923], ["C", 0.9973, 0.8363, 0.5941], ["C", 0.9967, 0.3308, 0.5927], ["Si", 0.1672, 0.6676, 0.5511], ["Si", 0.3333, 0.0001, 0.552], ["Si", 0.1666, 0.1658, 0.5518], ["Si", 0.3333, 0.5003, 0.5514], ["Si", 0.4998, 0.8327, 0.553], ["Si", 0.4982, 0.332, 0.5516], ["Si", 0.6666, 0.6666, 0.5529], ["Si", 0.8315, 0.999, 0.5525], ["Si", 0.6644, 0.1649, 0.552], ["Si", 0.8318, 0.4998, 0.5505], ["Si", 0.9993, 0.8348, 0.5522], ["Si", 0.9993, 0.3321, 0.5504], ["C", 0.1667, 0.5, 0.5377], ["C", 0.3333, 0.8333, 0.5377], ["C", 0.1667, 1.0, 0.5377], ["C", 0.3333, 0.3333, 0.5377], ["C", 0.5, 0.6667, 0.5377], ["C", 0.5, 0.1667, 0.5377], ["C", 0.6667, 0.5, 0.5377], ["C", 0.8333, 0.8333, 0.5377], ["C", 0.6667, 1.0, 0.5377], ["C", 0.8333, 0.3333, 0.5377], ["C", 0.0, 0.6667, 0.5377], ["C", 0.0, 0.1667, 0.5377], ["Si", 0.1667, 0.5, 0.4958], ["Si", 0.3333, 0.8333, 0.4958], ["Si", 0.1667, 1.0, 0.4958], ["Si", 0.3333, 0.3333, 0.4958], ["Si", 0.5, 0.6667, 0.4958], ["Si", 0.5, 0.1667, 0.4958], ["Si", 0.6667, 0.5, 0.4958], ["Si", 0.8333, 0.8333, 0.4958], ["Si", 0.6667, 1.0, 0.4958], ["Si", 0.8333, 0.3333, 0.4958], ["Si", 0.0, 0.6667, 0.4958], ["Si", 0.0, 0.1667, 0.4958], ["C", 0.1667, 0.6667, 0.4818], ["C", 0.3333, 0.0, 0.4818], ["C", 0.1667, 0.1667, 0.4818], ["C", 0.3333, 0.5, 0.4818], ["C", 0.5, 0.8333, 0.4818], ["C", 0.5, 0.3333, 0.4818], ["C", 0.6667, 0.6667, 0.4818], ["C", 0.8333, 0.0, 0.4818], ["C", 0.6667, 0.1667, 0.4818], ["C", 0.8333, 0.5, 0.4818], ["C", 0.0, 0.8333, 0.4818], ["C", 0.0, 0.3333, 0.4818], ["Si", 0.1667, 0.6667, 0.4399], ["Si", 0.3333, 0.0, 0.4399], ["Si", 0.1667, 0.1667, 0.4399], ["Si", 0.3333, 0.5, 0.4399], ["Si", 0.5, 0.8333, 0.4399], ["Si", 0.5, 0.3333, 0.4399], ["Si", 0.6667, 0.6667, 0.4399], ["Si", 0.8333, 0.0, 0.4399], ["Si", 0.6667, 0.1667, 0.4399], ["Si", 0.8333, 0.5, 0.4399], ["Si", 0.0, 0.8333, 0.4399], ["Si", 0.0, 0.3333, 0.4399], ["C", 1.0, 0.5, 0.4261], ["C", 0.1667, 0.8333, 0.4261], ["C", 0.0, 0.0, 0.4261], ["C", 0.1667, 0.3333, 0.4261], ["C", 0.3333, 0.6667, 0.4261], ["C", 0.3333, 0.1667, 0.4261], ["C", 0.5, 0.5, 0.4261], ["C", 0.6667, 0.8333, 0.4261], ["C", 0.5, 1.0, 0.4261], ["C", 0.6667, 0.3333, 0.4261], ["C", 0.8333, 0.6667, 0.4261], ["C", 0.8333, 0.1667, 0.4261], ["Si", 1.0, 0.5, 0.3842], ["Si", 0.1667, 0.8333, 0.3842], ["Si", 0.0, 0.0, 0.3842], ["Si", 0.1667, 0.3333, 0.3842], ["Si", 0.3333, 0.6667, 0.3842], ["Si", 0.3333, 0.1667, 0.3842], ["Si", 0.5, 0.5, 0.3842], ["Si", 0.6667, 0.8333, 0.3842], ["Si", 0.5, 1.0, 0.3842], ["Si", 0.6667, 0.3333, 0.3842], ["Si", 0.8333, 0.6667, 0.3842], ["Si", 0.8333, 0.1667, 0.3842], ["C", 0.1667, 0.6667, 0.3702], ["C", 0.3333, 0.0, 0.3702], ["C", 0.1667, 0.1667, 0.3702], ["C", 0.3333, 0.5, 0.3702], ["C", 0.5, 0.8333, 0.3702], ["C", 0.5, 0.3333, 0.3702], ["C", 0.6667, 0.6667, 0.3702], ["C", 0.8333, 0.0, 0.3702], ["C", 0.6667, 0.1667, 0.3702], ["C", 0.8333, 0.5, 0.3702], ["C", 0.0, 0.8333, 0.3702], ["C", 0.0, 0.3333, 0.3702], ["H", 0.1667, 0.6667, 0.3465], ["H", 0.3333, 0.0, 0.3465], ["H", 0.1667, 0.1667, 0.3465], ["H", 0.3333, 0.5, 0.3465], ["H", 0.5, 0.8333, 0.3465], ["H", 0.5, 0.3333, 0.3465], ["H", 0.6667, 0.6667, 0.3465], ["H", 0.8333, 0.0, 0.3465], ["H", 0.6667, 0.1667, 0.3465], ["H", 0.8333, 0.5, 0.3465], ["H", 0.0, 0.8333, 0.3465], ["H", 0.0, 0.3333, 0.3465], ["Si", 0.0027, 0.5005, 0.0022], ["Si", 0.171, 0.837, 0.0003], ["Si", 0.0046, 0.0011, 0.9996], ["Si", 0.1712, 0.3342, 0.0011], ["Si", 0.3366, 0.6693, 0.9986], ["Si", 0.3377, 0.1704, 1.0], ["Si", 0.5074, 0.5058, 0.0004], ["Si", 0.6712, 0.8333, 0.9982], ["Si", 0.5039, 0.9981, 0.9994], ["Si", 0.6698, 0.334, 0.0005], ["Si", 0.8359, 0.6661, 0.9986], ["Si", 0.8401, 0.1675, 0.9996], ["C", 0.1703, 0.6694, 0.0135], ["C", 0.3389, 0.0032, 0.0134], ["C", 0.1703, 0.1672, 0.0143], ["C", 0.3367, 0.5033, 0.0134], ["C", 0.5033, 0.8328, 0.0132], ["C", 0.5038, 0.3352, 0.0138], ["C", 0.6724, 0.6695, 0.0141], ["C", 0.8373, 0.0009, 0.0133], ["C", 0.6708, 0.1663, 0.0126], ["C", 0.8355, 0.5002, 0.014], ["C", 0.0031, 0.8338, 0.0133], ["C", 0.0037, 0.3341, 0.0144], ["Si", 0.1677, 0.6675, 0.0557], ["Si", 0.3343, 0.0007, 0.0555], ["Si", 0.1671, 0.1664, 0.0559], ["Si", 0.334, 0.5012, 0.0555], ["Si", 0.5005, 0.8326, 0.0552], ["Si", 0.5005, 0.3335, 0.0557], ["Si", 0.6679, 0.6675, 0.0555], ["Si", 0.8339, 0.9998, 0.0553], ["Si", 0.6673, 0.1661, 0.0553], ["Si", 0.8331, 0.5002, 0.0558], ["Si", 0.0, 0.8333, 0.0554], ["Si", 0.0003, 0.3328, 0.056], ["C", 0.1667, 0.5, 0.0696], ["C", 0.3333, 0.8333, 0.0696], ["C", 0.1667, 1.0, 0.0696], ["C", 0.3333, 0.3333, 0.0696], ["C", 0.5, 0.6667, 0.0696], ["C", 0.5, 0.1667, 0.0696], ["C", 0.6667, 0.5, 0.0696], ["C", 0.8333, 0.8333, 0.0696], ["C", 0.6667, 1.0, 0.0696], ["C", 0.8333, 0.3333, 0.0696], ["C", 0.0, 0.6667, 0.0696], ["C", 0.0, 0.1667, 0.0696], ["Si", 0.1667, 0.5, 0.1116], ["Si", 0.3333, 0.8333, 0.1116], ["Si", 0.1667, 1.0, 0.1116], ["Si", 0.3333, 0.3333, 0.1116], ["Si", 0.5, 0.6667, 0.1116], ["Si", 0.5, 0.1667, 0.1116], ["Si", 0.6667, 0.5, 0.1116], ["Si", 0.8333, 0.8333, 0.1116], ["Si", 0.6667, 1.0, 0.1116], ["Si", 0.8333, 0.3333, 0.1116], ["Si", 0.0, 0.6667, 0.1116], ["Si", 0.0, 0.1667, 0.1116], ["C", 0.1667, 0.6667, 0.1256], ["C", 0.3333, 0.0, 0.1256], ["C", 0.1667, 0.1667, 0.1256], ["C", 0.3333, 0.5, 0.1256], ["C", 0.5, 0.8333, 0.1256], ["C", 0.5, 0.3333, 0.1256], ["C", 0.6667, 0.6667, 0.1256], ["C", 0.8333, 0.0, 0.1256], ["C", 0.6667, 0.1667, 0.1256], ["C", 0.8333, 0.5, 0.1256], ["C", 0.0, 0.8333, 0.1256], ["C", 0.0, 0.3333, 0.1256], ["Si", 0.1667, 0.6667, 0.1674], ["Si", 0.3333, 0.0, 0.1674], ["Si", 0.1667, 0.1667, 0.1674], ["Si", 0.3333, 0.5, 0.1674], ["Si", 0.5, 0.8333, 0.1674], ["Si", 0.5, 0.3333, 0.1674], ["Si", 0.6667, 0.6667, 0.1674], ["Si", 0.8333, 0.0, 0.1674], ["Si", 0.6667, 0.1667, 0.1674], ["Si", 0.8333, 0.5, 0.1674], ["Si", 0.0, 0.8333, 0.1674], ["Si", 0.0, 0.3333, 0.1674], ["C", 1.0, 0.5, 0.1812], ["C", 0.1667, 0.8333, 0.1812], ["C", 0.0, 0.0, 0.1812], ["C", 0.1667, 0.3333, 0.1812], ["C", 0.3333, 0.6667, 0.1812], ["C", 0.3333, 0.1667, 0.1812], ["C", 0.5, 0.5, 0.1812], ["C", 0.6667, 0.8333, 0.1812], ["C", 0.5, 1.0, 0.1812], ["C", 0.6667, 0.3333, 0.1812], ["C", 0.8333, 0.6667, 0.1812], ["C", 0.8333, 0.1667, 0.1812], ["Si", 1.0, 0.5, 0.2232], ["Si", 0.1667, 0.8333, 0.2232], ["Si", 0.0, 0.0, 0.2232], ["Si", 0.1667, 0.3333, 0.2232], ["Si", 0.3333, 0.6667, 0.2232], ["Si", 0.3333, 0.1667, 0.2232], ["Si", 0.5, 0.5, 0.2232], ["Si", 0.6667, 0.8333, 0.2232], ["Si", 0.5, 1.0, 0.2232], ["Si", 0.6667, 0.3333, 0.2232], ["Si", 0.8333, 0.6667, 0.2232], ["Si", 0.8333, 0.1667, 0.2232], ["C", 0.1667, 0.6667, 0.2372], ["C", 0.3333, 0.0, 0.2372], ["C", 0.1667, 0.1667, 0.2372], ["C", 0.3333, 0.5, 0.2372], ["C", 0.5, 0.8333, 0.2372], ["C", 0.5, 0.3333, 0.2372], ["C", 0.6667, 0.6667, 0.2372], ["C", 0.8333, 0.0, 0.2372], ["C", 0.6667, 0.1667, 0.2372], ["C", 0.8333, 0.5, 0.2372], ["C", 0.0, 0.8333, 0.2372], ["C", 0.0, 0.3333, 0.2372], ["H", 0.1667, 0.6667, 0.2609], ["H", 0.3333, 0.0, 0.2609], ["H", 0.1667, 0.1667, 0.2609], ["H", 0.3333, 0.5, 0.2609], ["H", 0.5, 0.8333, 0.2609], ["H", 0.5, 0.3333, 0.2609], ["H", 0.6667, 0.6667, 0.2609], ["H", 0.8333, 0.0, 0.2609], ["H", 0.6667, 0.1667, 0.2609], ["H", 0.8333, 0.5, 0.2609], ["H", 0.0, 0.8333, 0.2609], ["H", 0.0, 0.3333, 0.2609], ["N", 0.539, 0.3734, 0.9065], ["Dy", 0.9828, 0.195, 0.6762], ["N", 0.4944, 0.8384, 0.9007], ["N", 0.893, 0.0362, 0.9061], ["O", 0.1528, 0.3267, 0.6421], ["N", 0.8977, 0.493, 0.9071], ["O", 0.2529, 0.8638, 0.7891], ["Dy", 0.6709, 0.2113, 0.6761], ["N", 0.4892, 0.0021, 0.6489], ["N", 0.0174, 0.0059, 0.9606], ["N", 0.4537, 0.4728, 0.6445], ["O", 0.2032, 0.7056, 0.8518], ["O", 0.75, 0.8231, 0.7633], ["O", 0.205, 0.3068, 0.833], ["Dy", 0.9388, 0.8448, 0.679], ["O", 0.6268, 0.5947, 0.8181], ["Ta", 0.6987, 0.368, 0.9233], ["Ta", 0.0617, 0.5113, 0.9268], ["Dy", 0.0778, 0.6278, 0.8022], ["O", 0.2353, 0.2945, 0.7022], ["O", 0.1718, 0.3269, 0.9647], ["N", 0.5141, 0.2189, 0.793], ["Dy", 0.4599, 0.1577, 0.876], ["O", 0.9895, 0.0148, 0.6453], ["O", 0.6166, 0.5058, 0.7518], ["Dy", 0.6681, 0.1518, 0.8172], ["O", 0.0481, 0.8733, 0.9086], ["O", 0.1598, 0.9786, 0.6977], ["O", 0.806, 0.1699, 0.7036], ["O", 0.8392, 0.6638, 0.9627], ["O", 0.6723, 0.3318, 0.964], ["O", 0.1853, 0.8557, 0.9635], ["O", 0.7733, 0.3851, 0.7547], ["O", 0.3443, 0.9947, 0.9158], ["Ta", 0.3985, 0.7691, 0.8587], ["Dy", 0.2741, 0.0704, 0.8034], ["O", 0.8461, 0.1263, 0.8438], ["O", 0.2586, 0.0744, 0.8539], ["Ta", 0.6015, 0.6966, 0.7369], ["N", 0.9358, 0.6845, 0.768], ["Dy", 0.3812, 0.5216, 0.8136], ["O", 0.9455, 0.0142, 0.7109], ["O", 0.6491, 0.0304, 0.7789], ["O", 0.1946, 0.6952, 0.9123], ["Dy", 0.0162, 0.2642, 0.8058], ["Dy", 0.6537, 0.5216, 0.6698], ["O", 0.8768, 0.3709, 0.8093], ["Ta", 0.9999, 0.1607, 0.9367], ["Dy", 0.9976, 0.6978, 0.8769], ["O", 0.1759, 0.4878, 0.7925], ["Dy", 0.3593, 0.3738, 0.9349], ["O", 0.9804, 0.6694, 0.7075], ["O", 0.6791, 0.8342, 0.9626], ["N", 0.8591, 0.6581, 0.6465], ["O", 0.8635, 0.1717, 0.9629], ["Dy", 0.1531, 0.8338, 0.7397], ["N", 0.0525, 0.2237, 0.7557], ["O", 0.6625, 0.3502, 0.6417], ["Dy", 0.8548, 0.7921, 0.8031], ["O", 0.516, 0.9933, 0.8529], ["Ta", 0.8133, 0.5567, 0.7362], ["O", 0.3306, 0.679, 0.9615], ["O", 0.1661, 0.8422, 0.6442], ["Ta", 0.3103, 0.4737, 0.6692], ["Ta", 0.1358, 0.1407, 0.7299], ["O", 0.4222, 0.6006, 0.8625], ["N", 0.5756, 0.8529, 0.7251], ["O", 0.0185, 0.0046, 0.8173], ["O", 0.6231, 0.3452, 0.8487], ["O", 0.3235, 0.1439, 0.6442], ["Dy", 0.8165, 0.8044, 0.9315], ["O", 0.662, 0.1956, 0.9058], ["O", 0.5104, 0.5089, 0.9648], ["O", 0.4996, 0.9817, 0.9629], ["O", 0.8325, 0.1934, 0.6432], ["O", 0.187, 0.1652, 0.9141], ["Dy", 0.211, 0.4791, 0.7412], ["O", 0.3318, 0.174, 0.963], ["Dy", 0.7914, 0.0477, 0.7425], ["Ta", 0.1815, 0.0001, 0.9362], ["O", 0.9237, 0.6608, 0.8309], ["O", 0.6621, 0.8244, 0.6469], ["O", 0.7874, 0.6929, 0.8873], ["O", 0.0052, 0.4958, 0.9658], ["O", 0.7405, 0.6852, 0.708], ["Dy", 0.5181, 0.2581, 0.7449], ["O", 0.434, 0.6079, 0.7642], ["O", 0.1182, 0.4526, 0.6912], ["O", 0.2207, 0.6793, 0.7479], ["O", 0.6913, 0.3989, 0.7024], ["N", 0.3095, 0.637, 0.6478], ["Dy", 0.1033, 0.6358, 0.6722], ["O", 0.288, 0.8215, 0.6928], ["N", 0.2551, 0.0937, 0.7529], ["O", 0.4367, 0.5815, 0.7018], ["Dy", 0.4964, 0.8199, 0.6775], ["Ta", 0.3852, 0.8449, 0.9329], ["Dy", 0.4362, 0.8289, 0.7727], ["O", 0.4625, 0.1182, 0.702], ["Dy", 0.0807, 0.1128, 0.8615], ["O", 0.4457, 0.7594, 0.818], ["Ta", 0.3246, 0.0056, 0.6728], ["Dy", 0.605, 0.5342, 0.8661], ["O", 0.0866, 0.3571, 0.9137], ["Dy", 0.7159, 0.0466, 0.8843], ["Dy", 0.7071, 0.4436, 0.8032]]}, "definitions": "The barrier for holes is the channel's valence edge less the insulator's, and that for electrons is the insulator's conduction edge less the channel's. By our own rule, the glass's valence edge passes over one filled level for every 20 anions, which in oxides usually puts it 0.2 to 0.7 eV under the highest, and with nitrogen can put it further. Its conduction edge passes over up to as many empty levels that are spread over fewer than ten atoms.", "run_times": ["r²SCAN and HSE06 on the channel's crystal in our DFT code (8 atoms): 8 s on 16 vCPUs (Intel Xeon).", "melt, quench and vibrations of the glass with PET-MAD, 6 runs (98 atoms): 1,190 to 1,310 s each on 4 vCPUs (Intel Xeon).", "r²SCAN relaxation of the glass in our DFT code, 6 runs (98 atoms): 149 to 1,296 s each on 16 vCPUs (Intel Xeon).", "levels of the glass in our DFT code, once with HSE06 and twice with dielectric-dependent PBE0, 6 runs (98 atoms): 346 to 467 s each on 16 vCPUs (Intel Xeon).", "melt and quench of the insulator on the channel with PET-MAD, 10 runs (274 atoms): 552 to 1,794 s each on 16 vCPUs (AMD EPYC, Intel Xeon).", "r²SCAN relaxation of the stack in our DFT code, 10 runs (370 atoms): 168 to 828 s each on 16 vCPUs (Intel Xeon)."]}